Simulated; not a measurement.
{"subject": "Diffusion of Ru along the coincidence interface of Ir(111) with β-Si3N4(0001)", "series": ["Solutes and the host's own atoms diffusing along the coincidence interface of Ir(111) with β-Si3N4(0001), in which the moving element changes", "Diffusion of Ru along interfaces of Ir (fcc), in which the liner or cap changes"], "method": "Plane-wave PAW r²SCAN, at a cutoff of 570 eV, with no spin–orbit coupling, zero-point energy, tunnelling or entropy. The periodic cell has 293 sites and one defect, 13.6 Å from its images. Its size is fixed, as are the atoms at its second interface, 10.9 Å away through the Ir and 12.0 Å on the other side. The perfect crystal's cell has 108 sites, and meshes that are about as dense. A learned potential proposed the defect's forms and the hops between them, some of several atoms at once, from 4.4 Å into the Ir, where heights are negative, to 1.0 Å beyond the interface. The guest wasn't tried on the sites of the Si3N4 or inside that, where it may lie lower. An optimiser of ours then relaxed on r²SCAN's forces the forms that might be lowest, and the forms and saddles of the lowest routes, aiming at 0.03 eV/Å, on 2 k-points and with a Gaussian smearing of 0.25 eV. Those runs had no spin. It passed by those of the host's hops that the potential, corrected by the case's DFT results, put about 0.3 eV or more under their route's top. For some lesser hop it found only a path that stays under the route's top, and no saddle. Hops in which atoms pass from site to site in a ring round the cell were left out. Each relaxed hop was traced from end to end, in steps that move no atom by more than about 1 Å, so a short one may have no points but its ends and its top. No frequencies were calculated. Each energy is a single point on 16 k-points, with a search for lower electronic states, extrapolated from a smearing of 0.15 eV. There the program solves a few k-points and interpolates to the rest, and the search's trials take a coarser mesh. The other methods are such single points on r²SCAN's deciding structures, on 16 k-points, scaled to their own volume of Ir: PBEsol (480 eV, lengths × 0.9959) and RPBE (480 eV, lengths × 1.011). Lengths, charges and moments are r²SCAN's. A route is a chain of hops that carries Ru on without end, at least partly along the named direction, and its migration barrier is its highest point over that defect's lowest form. A guest and its vacancy or extra atom travel together, within about half the cell's width, so routes on which they part are left out. Each activation energy counts from the lowest state in its own cell, so where the interface binds the mover it can have a higher one than the crystal and still carry more. An activation energy adds the cost of forming that defect from the lowest state of Ru in the same cell, with the host's atoms taken from or given to the perfect crystal.", "known_errors": "In random cases without a gap, a second search, twice as hard and on another potential, changed the easiest direction's value by 0.03 eV on average (2% of the mean value), and by over 0.1 eV in 4 of 32, and the other direction's by 0.02 eV on average (1% of the mean value), and by over 0.1 eV in 3 of 32. In tests, mostly of metals' grain boundaries, a new search in a cell of about twice the area changed the easiest direction's value by 0.15 eV on average (8% of the mean value), and by over 0.1 eV in 7 of 12, and the other direction's by 0.13 eV on average (6% of the mean value), and by over 0.1 eV in 3 of 11. One ordered boundary or interface at 0 K isn't a real one, which is more disordered and has many routes.", "lab_check": "This sort missed its lab check, of activation energies along wires' interfaces. Differences between liners or caps were off by 0.39 eV, or 128% of their measured size. Real liners and caps are often amorphous, and ours are crystals.", "clean_interface": {"method": "r²SCAN", "surface_cells_of_wire_and_partner": [25, 3], "angle_between_their_shortest_lattice_vectors_deg": 30.0, "wire_strain_percent": 0, "partner_principal_strains_percent": [3.2, 3.2], "wire_thickness_A": 10.9, "partner_thickness_A": 12.0, "wire_atoms_in_a_full_layer": 25, "wire_atoms_added_at_the_interface": 0, "wires_outer_layers": [{"atoms": 25, "spacing_from_the_partners_first_layer_A": 2.03}], "pairs_across_the_interface": {"Ir-N": {"shortest_A": 2.04, "within_2.54_A": {"pairs_per_nm2": 9.4, "mean_A": 2.15}}, "Ir-Si": {"shortest_A": 2.26, "within_3.02_A": {"pairs_per_nm2": 13.7, "mean_A": 2.55}}}, "work_of_parting_one_layer_within_the_wire_J_m2": 4.24, "found_by": "learned potentials' searches over translations and the number of the wire's atoms, with the lowest forms relaxed in r²SCAN. The orientation and termination were chosen, and the interface was kept sharp."}, "doubts": ["Some of these results are doubtful; see the notes after them."], "in_the_perfect_crystal": [{"defect": "Ru on a site", "searched": {"PET-MAD": {"starts": 5, "forms": 1}, "r²SCAN": {"forms": 1}}, "forms": [{"form": "A", "Ru": {"neighbours_A": {"Ir": [2.71, 2.71, 2.71, 2.71, 2.71, 2.71, 2.71, 2.71, 2.71, 2.71, 2.71, 2.71]}, "next_atom_beyond_those_A": 3.84, "Voronoi_volume_A3": 14.0, "from_the_nearest_Ir_site_A": 0.0, "Bader_charge_e": 0.38}, "over_the_lowest_form_eV": {"r²SCAN": 0.0}}], "lowest_form_over_the_lowest_state_of_Ru_here_eV": {"r²SCAN": 0.0, "PBEsol": 0.0, "RPBE": 0.0}}, {"defect": "Ru in place of Ir, with one Ir vacancy", "searched": {"PET-MAD": {"starts": 20, "forms": 5, "paths": 9}, "r²SCAN": {"forms": 5, "paths": 2}}, "forms": [{"form": "A", "Ru": {"neighbours_A": {"Ir": [2.7, 2.7, 2.7, 2.7, 2.71, 2.71, 2.72, 2.72, 2.72, 2.72, 2.73, 2.73]}, "next_atom_beyond_those_A": 3.83, "Voronoi_volume_A3": 14.1, "from_the_nearest_Ir_site_A": 0.02, "Bader_charge_e": 0.4}, "emptiest_Ir_site_before_it_was_emptied": {"neighbours_A": {"Ir": [2.72, 2.72, 2.72, 2.72, 2.72, 2.72, 2.72, 2.72, 2.72, 2.72, 2.72, 2.72]}, "next_atom_beyond_those_A": 3.84, "Voronoi_volume_A3": 14.2}, "nearest_atom_to_that_site_now_A": 2.68, "Ru_to_that_A": 5.42, "over_the_lowest_form_eV": {"r²SCAN": 0.0}}, {"form": "B", "Ru": {"neighbours_A": {"Ir": [2.71, 2.71, 2.71, 2.71, 2.71, 2.71, 2.71, 2.71, 2.71, 2.71, 2.73, 2.73]}, "next_atom_beyond_those_A": 3.84, "Voronoi_volume_A3": 14.1, "from_the_nearest_Ir_site_A": 0.0, "Bader_charge_e": 0.38}, "emptiest_Ir_site_before_it_was_emptied": {"neighbours_A": {"Ir": [2.72, 2.72, 2.72, 2.72, 2.72, 2.72, 2.72, 2.72, 2.72, 2.72, 2.72, 2.72]}, "next_atom_beyond_those_A": 3.84, "Voronoi_volume_A3": 14.2}, "nearest_atom_to_that_site_now_A": 2.68, "Ru_to_that_A": 6.08, "over_the_lowest_form_eV": {"r²SCAN": 0.03}}, {"form": "C", "Ru": {"neighbours_A": {"Ir": [2.67, 2.68, 2.68, 2.68, 2.69, 2.69, 2.7, 2.72, 2.72, 2.72, 2.72]}, "next_atom_beyond_those_A": 3.8, "Voronoi_volume_A3": 14.9, "from_the_nearest_Ir_site_A": 0.02, "Bader_charge_e": 0.39}, "emptiest_Ir_site_before_it_was_emptied": {"neighbours_A": {"Ir": [2.72, 2.72, 2.72, 2.72, 2.72, 2.72, 2.72, 2.72, 2.72, 2.72, 2.72, 2.72]}, "next_atom_beyond_those_A": 3.84, "Voronoi_volume_A3": 14.2}, "nearest_atom_to_that_site_now_A": 2.67, "Ru_to_that_A": 2.7, "over_the_lowest_form_eV": {"r²SCAN": 0.14}}], "lowest_form_over_the_lowest_state_of_Ru_here_eV": {"r²SCAN": 1.66, "PBEsol": 1.9, "RPBE": 1.57}, "main_hops": [{"hop": 1, "between_forms": ["C", "C"], "atoms_that_move_A": [["Ru", 2.68]], "Ru_at_the_top": {"neighbours_A": {"Ir": [2.47, 2.47, 2.47, 2.47, 2.92, 2.92, 2.93, 2.93]}, "next_atom_beyond_those_A": 3.58, "Voronoi_volume_A3": 17.6, "Bader_charge_e": 0.53, "moment_muB": 1.6}, "top_over_its_two_ends_eV": {"r²SCAN": [2.61, 2.61]}, "top_over_the_lowest_form_eV": {"r²SCAN": 2.76}}], "lowest_route_in_any_direction": {"hops_in_a_repeat": 4, "repeat_A": 2.72, "highest_hop": 1, "migration_barrier_eV": {"r²SCAN": 2.76, "PBEsol": 3.0, "RPBE": 2.68}}}, {"defect": "Ru as an interstitial, or on a site beside an interstitial Ir atom", "not_calculated": "The learned potential put this defect's forms, and any routes that it found, over 1 eV above another's."}], "at_the_interface": [{"defect": "Ru on a site", "searched": {"PET-MAD": {"starts": 66, "forms": 51}, "r²SCAN": {"forms": 1}}, "forms": [{"form": "A", "Ru": {"height_A": -1.2, "neighbours_A": {"N": [2.07]}, "next_atom_beyond_those_A": 2.57, "Voronoi_volume_A3": 12.9, "from_the_nearest_Ir_site_A": 0.25, "Bader_charge_e": 0.46}, "host_atoms_well_off_their_sites": 1, "over_the_lowest_form_eV": {"r²SCAN": 0.0}}], "lowest_form_over_the_lowest_state_of_Ru_here_eV": {"r²SCAN": 0.0, "PBEsol": 0.0, "RPBE": 0.0}}, {"defect": "Ru in place of Ir, with one Ir vacancy", "searched": {"PET-MAD": {"starts": 422, "forms": 458, "paths": 656}, "r²SCAN": {"forms": 52, "paths": 32, "further_tops_looked_at": 11}}, "forms": [{"form": "A", "Ru": {"height_A": -3.25, "neighbours_A": {"Ir": [2.62, 2.67, 2.67, 2.67, 2.7, 2.71, 2.71, 2.72, 2.72, 2.73, 2.74, 2.77]}, "next_atom_beyond_those_A": 3.81, "Voronoi_volume_A3": 13.9, "from_the_nearest_Ir_site_A": 0.03, "Bader_charge_e": 0.41}, "emptiest_Ir_site_before_it_was_emptied": {"height_A": -1.27, "neighbours_A": {"Si": [2.26], "Ir": [2.55, 2.6, 2.64, 2.66, 2.67, 2.67, 2.68, 2.74, 2.85], "N": [2.89, 2.95]}, "next_atom_beyond_those_A": 3.65, "Voronoi_volume_A3": 13.4}, "nearest_atom_to_that_site_now_A": 2.06, "Ru_to_that_A": 3.7, "over_the_lowest_form_eV": {"r²SCAN": 0.0}}, {"form": "B", "Ru": {"height_A": -0.96, "neighbours_A": {"N": [2.03]}, "next_atom_beyond_those_A": 2.64, "Voronoi_volume_A3": 14.4, "from_the_nearest_Ir_site_A": 0.21, "Bader_charge_e": 0.37}, "emptiest_Ir_site_before_it_was_emptied": {"height_A": -1.27, "neighbours_A": {"Si": [2.26], "Ir": [2.55, 2.6, 2.64, 2.66, 2.67, 2.67, 2.68, 2.74, 2.85], "N": [2.89, 2.95]}, "next_atom_beyond_those_A": 3.65, "Voronoi_volume_A3": 13.4}, "nearest_atom_to_that_site_now_A": 2.04, "Ru_to_that_A": 2.51, "over_the_lowest_form_eV": {"r²SCAN": 0.26}}, {"form": "C", "Ru": {"height_A": -1.01, "neighbours_A": {"N": [2.03]}, "next_atom_beyond_those_A": 2.58, "Voronoi_volume_A3": 14.9, "from_the_nearest_Ir_site_A": 0.05, "Bader_charge_e": 0.52}, "emptiest_Ir_site_before_it_was_emptied": {"height_A": -0.94, "neighbours_A": {"N": [2.2], "Si": [2.51], "Ir": [2.63, 2.69, 2.7, 2.72, 2.75, 2.77, 2.77, 2.8, 2.86]}, "next_atom_beyond_those_A": 3.6, "Voronoi_volume_A3": 14.6}, "nearest_atom_to_that_site_now_A": 2.23, "Ru_to_that_A": 2.74, "over_the_lowest_form_eV": {"r²SCAN": 0.86}}, {"form": "D", "Ru": {"height_A": -1.04, "neighbours_A": {"N": [2.06], "Ir": [2.6, 2.6, 2.65, 2.69, 2.71, 2.71, 2.79, 2.83], "Si": [2.62]}, "next_atom_beyond_those_A": 3.59, "Voronoi_volume_A3": 14.7, "from_the_nearest_Ir_site_A": 0.09, "Bader_charge_e": 0.51}, "emptiest_Ir_site_before_it_was_emptied": {"height_A": -0.78, "neighbours_A": {"N": [2.19], "Si": [2.45], "Ir": [2.65, 2.71, 2.71, 2.76, 2.77, 2.8, 2.84, 2.9, 2.96]}, "next_atom_beyond_those_A": 3.27, "Voronoi_volume_A3": 14.5}, "nearest_atom_to_that_site_now_A": 2.49, "Ru_to_that_A": 2.74, "over_the_lowest_form_eV": {"r²SCAN": 1.07}}, {"form": "E", "Ru": {"height_A": -1.02, "neighbours_A": {"N": [2.25], "Si": [2.35]}, "next_atom_beyond_those_A": 2.67, "Voronoi_volume_A3": 14.4, "from_the_nearest_Ir_site_A": 0.06, "Bader_charge_e": 0.12}, "emptiest_Ir_site_before_it_was_emptied": {"height_A": -1.02, "neighbours_A": {"Si": [2.52], "Ir": [2.68, 2.68, 2.72, 2.73, 2.73, 2.73, 2.74, 2.75, 2.76], "N": [3.12, 3.12]}, "next_atom_beyond_those_A": 3.63, "Voronoi_volume_A3": 15.7}, "nearest_atom_to_that_site_now_A": 2.6, "Ru_to_that_A": 2.69, "over_the_lowest_form_eV": {"r²SCAN": 1.12}}, {"form": "F", "Ru": {"height_A": -1.25, "neighbours_A": {"Si": [2.29], "Ir": [2.52, 2.55, 2.63, 2.63, 2.67, 2.68, 2.73, 2.94], "N": [2.93, 3.09]}, "next_atom_beyond_those_A": 3.6, "Voronoi_volume_A3": 15.1, "from_the_nearest_Ir_site_A": 0.06, "Bader_charge_e": -0.13}, "emptiest_Ir_site_before_it_was_emptied": {"height_A": -1.15, "neighbours_A": {"Ir": [2.61, 2.63, 2.65, 2.67, 2.67, 2.67, 2.68, 2.74, 2.75]}, "next_atom_beyond_those_A": 3.11, "Voronoi_volume_A3": 16.7}, "nearest_atom_to_that_site_now_A": 2.6, "Ru_to_that_A": 2.6, "over_the_lowest_form_eV": {"r²SCAN": 1.25}}, {"form": "G", "Ru": {"height_A": -1.01, "neighbours_A": {"Si": [2.5], "Ir": [2.61, 2.65, 2.68, 2.68, 2.77, 2.79, 2.8, 2.8], "N": [2.95, 3.08]}, "next_atom_beyond_those_A": 3.57, "Voronoi_volume_A3": 16.3, "from_the_nearest_Ir_site_A": 0.08, "Bader_charge_e": 0.17}, "emptiest_Ir_site_before_it_was_emptied": {"height_A": -1.03, "neighbours_A": {"N": [2.2], "Si": [2.44, 2.84], "Ir": [2.68, 2.71, 2.71, 2.71, 2.73, 2.74, 2.77, 2.79, 2.8]}, "next_atom_beyond_those_A": 3.25, "Voronoi_volume_A3": 13.6}, "nearest_atom_to_that_site_now_A": 2.25, "Ru_to_that_A": 2.68, "over_the_lowest_form_eV": {"r²SCAN": 1.36}}, {"form": "H", "Ru": {"height_A": -1.11, "neighbours_A": {"Si": [2.27], "Ir": [2.54, 2.57, 2.64, 2.7, 2.72, 2.77, 2.81, 2.83], "N": [2.56]}, "next_atom_beyond_those_A": 3.19, "Voronoi_volume_A3": 14.6, "from_the_nearest_Ir_site_A": 0.18, "Bader_charge_e": -0.09}, "emptiest_Ir_site_before_it_was_emptied": {"height_A": -0.87, "neighbours_A": {"N": [2.12]}, "next_atom_beyond_those_A": 2.66, "Voronoi_volume_A3": 14.6}, "nearest_atom_to_that_site_now_A": 2.17, "Ru_to_that_A": 2.52, "over_the_lowest_form_eV": {"r²SCAN": 1.97}}, {"form": "I", "Ru": {"height_A": -1.32, "neighbours_A": {"Si": [2.28], "Ir": [2.48, 2.54, 2.62, 2.64, 2.66, 2.68, 2.7, 2.86], "N": [2.91, 2.93]}, "next_atom_beyond_those_A": 3.6, "Voronoi_volume_A3": 14.5, "from_the_nearest_Ir_site_A": 0.06, "Bader_charge_e": -0.11, "moment_muB": 0.02}, "emptiest_Ir_site_before_it_was_emptied": {"height_A": -1.09, "neighbours_A": {"N": [2.04]}, "next_atom_beyond_those_A": 2.65, "Voronoi_volume_A3": 14.3}, "nearest_atom_to_that_site_now_A": 2.16, "Ru_to_that_A": 2.66, "over_the_lowest_form_eV": {"r²SCAN": 2.18}}], "main_hops": [{"hop": 1, "between_forms": ["one that isn't listed", "one that isn't listed"], "atoms_that_move_A": [["Ir", 2.65], ["Si", 1.15]], "Ir_at_the_top": {"height_A": -3.04, "neighbours_A": {"Ir": [2.45, 2.51, 2.58, 2.6, 2.61], "Ru": [2.74]}, "next_atom_beyond_those_A": 3.08, "Voronoi_volume_A3": 17.7, "Bader_charge_e": 0.04}, "top_over_the_lowest_form_eV": {"r²SCAN": 3.18}}, {"hop": 2, "between_forms": ["one that isn't listed", "one that isn't listed"], "atoms_that_move_A": [["Ir", 2.6]], "Ir_at_the_top": {"height_A": -1.07, "neighbours_A": {"Si": [2.3], "N": [2.44], "Ir": [2.48, 2.65, 2.79, 2.88], "Ru": [2.55]}, "next_atom_beyond_those_A": 3.17, "Voronoi_volume_A3": 17.4, "Bader_charge_e": -0.34}, "top_over_the_lowest_form_eV": {"r²SCAN": 3.19}}, {"hop": 3, "between_forms": ["B", "I"], "atoms_that_move_A": [["Ru", 2.51]], "Ru_at_the_top": {"height_A": -1.11, "neighbours_A": {"Si": [2.28], "Ir": [2.36, 2.48, 2.6, 2.74]}, "next_atom_beyond_those_A": 2.95, "Voronoi_volume_A3": 16.4, "Bader_charge_e": -0.15}, "top_over_its_two_ends_eV": {"r²SCAN": [2.96, 1.04]}, "top_over_the_lowest_form_eV": {"r²SCAN": 3.22}}, {"hop": 4, "between_forms": ["C", "D"], "atoms_that_move_A": [["Ir", 2.71]], "Ir_at_the_top": {"height_A": -1.19, "neighbours_A": {"Si": [2.32], "Ir": [2.45, 2.46, 2.72, 2.79], "Ru": [2.46]}, "next_atom_beyond_those_A": 3.18, "Voronoi_volume_A3": 18.2, "Bader_charge_e": -0.57}, "top_over_its_two_ends_eV": {"r²SCAN": [2.4, 2.19]}, "top_over_the_lowest_form_eV": {"r²SCAN": 3.26}}, {"hop": 5, "between_forms": ["G", "E"], "atoms_that_move_A": [["Ru", 2.63]], "Ru_at_the_top": {"height_A": -1.16, "neighbours_A": {"Si": [2.33], "Ir": [2.38, 2.44, 2.71, 2.75, 2.79]}, "next_atom_beyond_those_A": 3.22, "Voronoi_volume_A3": 18.3, "Bader_charge_e": -0.04, "moment_muB": 1.36}, "top_over_its_two_ends_eV": {"r²SCAN": [2.1, 2.35]}, "top_over_the_lowest_form_eV": {"r²SCAN": 3.47}}, {"hop": 6, "between_forms": ["one that isn't listed", "H"], "atoms_that_move_A": [["Ir", 2.45]], "Ir_at_the_top": {"height_A": -0.64, "neighbours_A": {"N": [1.96]}, "next_atom_beyond_those_A": 2.46, "Voronoi_volume_A3": 18.8, "Bader_charge_e": 0.23, "moment_muB": 0.74}, "top_over_the_lowest_form_eV": {"r²SCAN": 3.5}}, {"hop": 7, "between_forms": ["F", "H"], "atoms_that_move_A": [["Ir", 2.71]], "Ir_at_the_top": {"height_A": -0.66, "neighbours_A": {"N": [2.35], "Ru": [2.43], "Ir": [2.55, 2.77, 2.81]}, "next_atom_beyond_those_A": 3.03, "Voronoi_volume_A3": 18.5, "Bader_charge_e": 0.18}, "top_over_its_two_ends_eV": {"r²SCAN": [2.31, 1.59]}, "top_over_the_lowest_form_eV": {"r²SCAN": 3.56}}], "lowest_route_along_[-101]": {"hops_in_a_repeat": 31, "repeat_A": {"[-101]": 13.59, "[1-21]": 0.0}, "highest_hop": 4, "migration_barrier_eV": {"r²SCAN": 3.26, "PBEsol": 3.7, "RPBE": 2.93}}, "lowest_route_along_[1-21]": {"hops_in_a_repeat": 23, "repeat_A": {"[-101]": 6.8, "[1-21]": 11.77}, "highest_hop": 7, "migration_barrier_eV": {"r²SCAN": 3.56, "PBEsol": 3.76, "RPBE": 3.26}}}, {"defect": "Ru as an interstitial, or on a site beside an interstitial Ir atom", "searched": {"PET-MAD": {"starts": 314, "forms": 179, "paths": 360}, "r²SCAN": {"forms": 22, "paths": 7, "further_tops_looked_at": 11}}, "forms": [{"form": "A", "Ru": {"height_A": 0.81, "neighbours_A": {"N": [1.9, 2.01]}, "next_atom_beyond_those_A": 2.27, "Voronoi_volume_A3": 13.7, "from_the_nearest_Ir_site_A": 2.27, "Bader_charge_e": 0.66}, "host_atoms_well_off_their_sites": 2, "over_the_lowest_form_eV": {"r²SCAN": 0.0}}, {"form": "B", "Ru": {"height_A": 0.89, "neighbours_A": {"N": [1.89, 2.19, 2.23], "Si": [2.37], "Ir": [2.42]}, "next_atom_beyond_those_A": 2.58, "Voronoi_volume_A3": 14.0, "from_the_nearest_Ir_site_A": 2.32, "Bader_charge_e": 0.57}, "host_atoms_well_off_their_sites": 1, "over_the_lowest_form_eV": {"r²SCAN": 0.04}}, {"form": "C", "Ru": {"height_A": 1.0, "neighbours_A": {"N": [2.03, 2.14, 2.21]}, "next_atom_beyond_those_A": 2.51, "Voronoi_volume_A3": 13.2, "from_the_nearest_Ir_site_A": 2.34, "Bader_charge_e": 0.68}, "over_the_lowest_form_eV": {"r²SCAN": 1.64}}, {"form": "D", "Ru": {"height_A": 0.77, "neighbours_A": {"N": [2.03, 2.15, 2.26, 2.32], "Si": [2.28, 2.46, 2.69], "Ir": [2.46, 2.51, 2.58]}, "next_atom_beyond_those_A": 3.29, "Voronoi_volume_A3": 11.1, "from_the_nearest_Ir_site_A": 2.28, "Bader_charge_e": 0.53}, "over_the_lowest_form_eV": {"r²SCAN": 1.85}}], "main_hops": [{"hop": 1, "between_forms": ["C", "D"], "atoms_that_move_A": [["Ru", 3.71]], "Ru_at_the_top": {"height_A": 0.19, "neighbours_A": {"N": [1.83]}, "next_atom_beyond_those_A": 2.22, "Voronoi_volume_A3": 13.5, "Bader_charge_e": 0.44}, "top_over_its_two_ends_eV": {"r²SCAN": [2.87, 2.67]}, "top_over_the_lowest_form_eV": {"r²SCAN": 4.52}}], "lowest_route_along_[-101]": {"hops_in_a_repeat": 10, "repeat_A": {"[-101]": 6.8, "[1-21]": 11.77}, "highest_hop": 1, "migration_barrier_eV": {"r²SCAN": 4.52, "PBEsol": 4.89, "RPBE": 4.14}}, "lowest_route_along_[1-21]": {"hops_in_a_repeat": 10, "repeat_A": {"[-101]": 6.8, "[1-21]": 11.77}, "highest_hop": 1, "migration_barrier_eV": {"r²SCAN": 4.52, "PBEsol": 4.89, "RPBE": 4.14}}}], "result": {"in the perfect crystal": {"carried_in_r²SCAN_by": "Ru in place of Ir, with one Ir vacancy", "activation_energy_eV": {"r²SCAN": 4.42, "PBEsol": 4.9, "RPBE": 4.26}}, "along [-101]": {"carried_in_r²SCAN_by": "Ru in place of Ir, with one Ir vacancy", "activation_energy_eV": {"r²SCAN": 3.77, "PBEsol": 4.1, "RPBE": 3.41}}, "along [1-21]": {"carried_in_r²SCAN_by": "Ru in place of Ir, with one Ir vacancy", "activation_energy_eV": {"r²SCAN": 4.07, "PBEsol": 4.17, "RPBE": 3.74}}, "easiest_top_over_the_lowest_state_in_the_perfect_crystal_eV": {"r²SCAN": 3.51, "PBEsol": 3.87, "RPBE": 3.14}, "with_the_segregation_energy_counted": {"about": "That difference plus the segregation energy is the change in the activation energy of the flux of Ru, while it's dilute and in equilibrium with the perfect crystal. A strongly bound one soon fills its sites, and then gains less."}, "log10_rates": {"about": "The common logarithm of (kT/h) exp(−E/kT), per second, with that activation energy as E. The prefactor is assumed, and entropies and correlation are left out, so it may be off by a few powers of ten.", "at_100_C": {"perfect crystal": {"r²SCAN": -46.8, "PBEsol": -53.3, "RPBE": -44.6, "spread": 8.7}}, "at_400_C": {"perfect crystal": {"r²SCAN": -19.9, "PBEsol": -23.5, "RPBE": -18.7, "spread": 4.8}}}}, "structures": {"of": "Ru in place of Ir, with one Ir vacancy, at the interface, relaxed in r²SCAN", "cell_A": [[13.5935, 0.0, 0.0], [-6.7967, 11.7723, 0.0], [-0.6622, -0.2067, 22.9038]], "interface_at_z_A": 11.45, "symbols": "Si Si Si N N N N Si Si Si N N N N Si Si Si N N N N Si Si Si N N N N Si Si Si N N N N Si Si Si N N N N Ir Ir Ir Ir Ir Ir Ir Ir Ir Ir Ir Ir Ir Ir Ir Ir Ir Ir Ir Ir Ir Ir Ir Ir Ir Si Si Si N N N N Si Si Si N N N N Si Si Si N N N N Si Si Si N N N N Si Si Si N N N N Si Si Si N N N N Si Si Si N N N N Si Si Si N N N N Si Si Si N N N N Si Si Si N N N N Si Si Si N N N N Si Si Si N N N N Si Si Si N N N N Si Si Si N N N N Si Si Si N N N N Si Si Si N N N N Si Si Si N N N N Si Si Si N N N N Ir Ir Ir Ir Ir Ir Ir Ir Ir Ir Ir Ir Ir Ir Ir Ir Ir Ir Ir Ir Ir Ir Ir Ir Ir Ir Ir Ir Ir Ir Ir Ir Ir Ir Ir Ir Ir Ir Ir Ir Ir Ir Ir Ir Ir Ir Ir Ir Ir Ir Ir Ir Ir Ir Ir Ir Ir Ir Ir Ir Ir Ir Ir Ir Ir Ir Ir Ir Ir Ir Ir Ir Ir Ir Ir Ir Ir Ir Ir Ir Ir Ir Ir Ir Ir Ir Ir Ir Ir Ir Ir Ir Ir Ir Ir Ir Ir Ir Ru", "lowest_form_A": [[5.61, 6.45, 21.14], [5.18, 9.52, 21.12], [2.74, 7.61, 21.11], [4.51, 7.86, 21.19], [11.26, 1.14, 21.0], [6.98, 1.46, 20.96], [1.95, 9.21, 21.02], [-1.27, 10.36, 20.98], [5.24, 1.58, 21.0], [2.8, -0.15, 21.0], [4.52, 0.0, 20.96], [4.64, 4.96, 21.06], [0.15, 5.29, 21.01], [2.03, 1.41, 20.97], [-1.24, 2.53, 21.11], [-1.59, 5.54, 21.11], [9.57, 3.73, 21.11], [-2.28, 3.93, 21.22], [-2.25, 8.92, 20.96], [6.96, 9.41, 21.05], [8.92, 5.37, 21.01], [7.89, 1.44, 22.43], [1.34, 10.04, 22.41], [10.64, 0.28, 22.38], [8.87, -0.08, 22.37], [2.16, 6.59, 22.36], [6.79, 6.45, 22.38], [4.59, 10.53, 22.36], [1.22, 5.18, 22.38], [1.6, 2.21, 22.44], [4.23, 4.0, 22.45], [2.43, 3.82, 22.38], [-4.42, 10.78, 22.41], [-0.33, 10.41, 22.4], [4.72, 2.36, 22.41], [-5.6, 9.54, 22.44], [8.48, 6.34, 22.39], [-2.73, 8.15, 22.43], [-4.55, 8.06, 22.38], [9.01, 2.8, 22.5], [-0.15, 2.51, 22.5], [-2.12, 6.49, 22.5], [-5.7, 11.15, 1.58], [-0.18, 1.79, 1.44], [-1.62, 4.13, 1.64], [-2.97, 6.34, 1.38], [-4.31, 8.73, 1.58], [-3.0, 11.2, 1.44], [2.47, 1.74, 1.69], [0.95, 4.2, 1.37], [-0.32, 6.56, 1.46], [-1.6, 8.89, 1.68], [-0.25, 11.19, 1.43], [5.17, 1.8, 1.44], [3.69, 4.16, 1.59], [2.48, 6.6, 1.52], [1.13, 8.88, 1.57], [2.54, 11.29, 1.57], [7.84, 1.79, 1.68], [6.49, 4.16, 1.58], [5.15, 6.51, 1.66], [3.84, 8.86, 1.64], [5.26, 11.12, 1.53], [10.74, 1.87, 1.39], [9.22, 4.05, 1.47], [7.77, 6.46, 1.53], [6.52, 8.82, 1.66], [5.83, 6.32, 12.47], [5.26, 9.52, 12.43], [3.25, 6.9, 12.5], [4.8, 7.82, 12.47], [11.61, 1.08, 12.5], [6.89, 1.39, 12.48], [2.17, 9.66, 11.99], [-1.04, 10.34, 12.2], [5.23, 1.78, 12.38], [-4.04, 11.5, 12.41], [4.53, 0.06, 12.27], [4.3, 5.4, 12.64], [0.2, 5.4, 12.51], [1.88, 1.22, 12.48], [-1.13, 2.56, 12.49], [-1.52, 5.5, 12.48], [9.42, 3.76, 12.46], [-2.35, 3.85, 12.51], [-2.1, 8.9, 12.27], [7.04, 9.29, 12.34], [9.03, 5.41, 12.51], [8.01, 1.42, 13.77], [1.62, 10.22, 13.67], [10.9, 0.21, 13.78], [9.13, 0.05, 13.7], [2.28, 6.74, 13.91], [6.7, 6.35, 13.94], [4.79, 10.36, 13.87], [1.21, 5.32, 13.86], [1.54, 2.27, 13.8], [3.96, 4.16, 13.86], [2.25, 3.9, 13.75], [-4.47, 10.68, 13.88], [-0.16, 10.32, 13.74], [4.73, 2.59, 13.84], [-5.52, 9.3, 13.78], [8.46, 6.28, 13.86], [-2.69, 8.07, 13.72], [-4.46, 7.9, 13.73], [8.99, 2.88, 13.88], [-0.17, 2.58, 13.93], [-2.03, 6.43, 13.86], [5.61, 6.4, 15.32], [5.29, 9.47, 15.28], [2.78, 7.68, 15.27], [4.56, 7.84, 15.24], [11.37, 1.05, 15.27], [7.03, 1.45, 15.25], [2.07, 9.31, 15.16], [-1.18, 10.34, 15.18], [5.27, 1.65, 15.24], [-4.0, 11.6, 15.27], [4.57, 0.02, 15.18], [4.55, 4.98, 15.31], [0.22, 5.38, 15.31], [2.05, 1.44, 15.27], [-1.21, 2.51, 15.32], [-1.54, 5.56, 15.3], [9.57, 3.75, 15.3], [-2.26, 3.94, 15.27], [-2.21, 8.9, 15.21], [7.06, 9.3, 15.24], [8.89, 5.38, 15.31], [8.03, 1.44, 16.69], [1.56, 10.16, 16.64], [10.84, 0.19, 16.69], [9.08, 0.01, 16.67], [2.25, 6.84, 16.72], [6.59, 6.4, 16.76], [4.79, 10.34, 16.72], [1.23, 5.39, 16.73], [1.55, 2.32, 16.7], [4.04, 4.12, 16.74], [2.28, 3.94, 16.71], [-4.53, 10.74, 16.7], [-0.2, 10.32, 16.65], [4.78, 2.51, 16.7], [-5.56, 9.3, 16.7], [8.36, 6.24, 16.73], [-2.75, 8.05, 16.66], [-4.51, 7.86, 16.69], [9.06, 2.9, 16.74], [-0.22, 2.49, 16.75], [-2.02, 6.43, 16.73], [5.58, 6.43, 18.2], [5.25, 9.48, 18.18], [2.77, 7.68, 18.17], [4.53, 7.86, 18.19], [11.34, 1.04, 18.14], [7.03, 1.46, 18.13], [2.03, 9.3, 18.11], [-1.21, 10.34, 18.1], [5.26, 1.63, 18.13], [-4.03, 11.6, 18.14], [4.54, 0.01, 18.1], [4.55, 4.98, 18.18], [0.23, 5.4, 18.16], [2.03, 1.45, 18.15], [-1.22, 2.5, 18.19], [-1.54, 5.56, 18.18], [9.56, 3.75, 18.19], [-2.26, 3.94, 18.2], [-2.24, 8.89, 18.11], [7.02, 9.32, 18.14], [8.83, 5.37, 18.17], [8.02, 1.45, 19.57], [1.53, 10.14, 19.57], [10.83, 0.2, 19.58], [9.06, 0.0, 19.61], [2.26, 6.81, 19.61], [6.57, 6.43, 19.64], [4.74, 10.34, 19.61], [1.21, 5.38, 19.6], [1.53, 2.32, 19.58], [4.05, 4.12, 19.62], [2.26, 3.94, 19.64], [-4.54, 10.74, 19.57], [-0.23, 10.33, 19.55], [4.76, 2.5, 19.57], [-5.6, 9.31, 19.6], [8.33, 6.23, 19.6], [-2.77, 8.04, 19.56], [-4.55, 7.86, 19.62], [9.05, 2.9, 19.63], [-0.24, 2.48, 19.64], [-2.03, 6.42, 19.63], [-4.34, 10.39, 3.75], [1.08, 0.99, 3.81], [-0.27, 3.34, 3.79], [-1.63, 5.71, 3.81], [-2.98, 8.03, 3.82], [-1.64, 10.46, 3.76], [3.85, 0.97, 3.76], [2.41, 3.35, 3.83], [1.06, 5.7, 3.65], [-0.26, 8.05, 3.78], [1.09, 10.44, 3.75], [6.49, 0.97, 3.75], [5.14, 3.34, 3.75], [3.76, 5.71, 3.78], [2.42, 8.08, 3.78], [3.82, 10.45, 3.77], [9.24, 1.02, 3.84], [7.89, 3.37, 3.79], [6.52, 5.68, 3.79], [5.16, 8.06, 3.83], [6.54, 10.42, 3.8], [11.96, 1.02, 3.65], [10.61, 3.36, 3.81], [9.27, 5.69, 3.65], [7.9, 8.03, 3.77], [-3.0, 9.63, 5.98], [2.43, 0.21, 6.0], [1.06, 2.56, 6.0], [-0.26, 4.91, 5.97], [-1.63, 7.27, 6.0], [-0.29, 9.64, 6.0], [5.15, 0.21, 6.03], [3.8, 2.55, 6.0], [2.44, 4.93, 5.97], [1.1, 7.28, 6.0], [2.42, 9.64, 5.99], [7.86, 0.21, 5.99], [6.52, 2.55, 5.98], [5.14, 4.9, 5.98], [3.77, 7.28, 6.02], [5.16, 9.63, 6.03], [10.61, 0.2, 6.0], [9.24, 2.58, 6.01], [7.87, 4.93, 5.99], [6.51, 7.26, 6.02], [-5.72, 9.63, 5.98], [-0.3, 0.2, 6.01], [-1.65, 2.54, 5.98], [-3.01, 4.93, 5.99], [-4.38, 7.26, 5.96], [-1.66, 8.89, 8.22], [-2.99, 11.18, 8.18], [2.46, 1.76, 8.24], [1.08, 4.15, 8.2], [-0.27, 6.49, 8.17], [1.04, 8.85, 8.21], [3.79, 4.13, 8.18], [2.4, 6.49, 8.35], [3.75, 8.84, 8.21], [2.42, 11.19, 8.19], [7.89, 1.79, 8.2], [6.51, 4.12, 8.18], [5.13, 6.46, 8.19], [6.49, 8.84, 8.22], [5.14, 11.17, 8.33], [10.62, 1.78, 8.22], [9.24, 4.15, 8.23], [7.88, 6.52, 8.26], [-4.37, 8.83, 8.23], [-5.75, 11.22, 8.21], [-0.29, 1.75, 8.25], [-1.63, 4.14, 8.15], [-3.07, 6.54, 8.21], [-0.35, 8.02, 10.34], [-0.3, 11.22, 8.26], [3.9, 0.9, 10.32], [2.44, 3.33, 10.34], [0.96, 5.62, 10.54], [2.28, 8.02, 10.69], [0.85, 10.35, 10.59], [6.69, 1.02, 10.39], [5.19, 3.27, 10.41], [3.8, 5.55, 10.48], [5.04, 7.99, 10.33], [3.71, 10.35, 10.65], [9.27, 0.98, 10.33], [7.92, 3.37, 10.43], [6.51, 5.68, 10.37], [7.81, 8.11, 10.51], [6.53, 10.42, 10.52], [11.87, 0.93, 10.48], [10.66, 3.4, 10.43], [9.2, 5.8, 10.49], [-2.98, 8.21, 10.47], [-4.4, 10.43, 10.33], [1.17, 1.04, 10.52], [-0.25, 3.26, 10.4], [-1.69, 5.79, 10.23], [5.18, 1.76, 8.2]], "top_of_the_easiest_route_A": [[5.61, 6.45, 21.14], [5.18, 9.52, 21.12], [2.74, 7.61, 21.11], [4.51, 7.86, 21.19], [11.26, 1.14, 21.0], [6.98, 1.46, 20.96], [1.95, 9.21, 21.02], [-1.27, 10.36, 20.98], [5.24, 1.58, 21.0], [2.8, -0.15, 21.0], [4.52, 0.0, 20.96], [4.64, 4.96, 21.06], [0.15, 5.29, 21.01], [2.03, 1.41, 20.97], [-1.24, 2.53, 21.11], [-1.59, 5.54, 21.11], [9.57, 3.73, 21.11], [-2.28, 3.93, 21.22], [-2.25, 8.92, 20.96], [6.96, 9.41, 21.05], [8.92, 5.37, 21.01], [7.89, 1.44, 22.43], [1.34, 10.04, 22.41], [10.64, 0.28, 22.38], [8.87, -0.08, 22.37], [2.16, 6.59, 22.36], [6.79, 6.45, 22.38], [4.59, 10.53, 22.36], [1.22, 5.18, 22.38], [1.6, 2.21, 22.44], [4.23, 4.0, 22.45], [2.43, 3.82, 22.38], [-4.42, 10.78, 22.41], [-0.33, 10.41, 22.4], [4.72, 2.36, 22.41], [-5.6, 9.54, 22.44], [8.48, 6.34, 22.39], [-2.73, 8.15, 22.43], [-4.55, 8.06, 22.38], [9.01, 2.8, 22.5], [-0.15, 2.51, 22.5], [-2.12, 6.49, 22.5], [-5.7, 11.15, 1.58], [-0.18, 1.79, 1.44], [-1.62, 4.13, 1.64], [-2.97, 6.34, 1.38], [-4.31, 8.73, 1.58], [-3.0, 11.2, 1.44], [2.47, 1.74, 1.69], [0.95, 4.2, 1.37], [-0.32, 6.56, 1.46], [-1.6, 8.89, 1.68], [-0.25, 11.19, 1.43], [5.17, 1.8, 1.44], [3.69, 4.16, 1.59], [2.48, 6.6, 1.52], [1.13, 8.88, 1.57], [2.54, 11.29, 1.57], [7.84, 1.79, 1.68], [6.49, 4.16, 1.58], [5.15, 6.51, 1.66], [3.84, 8.86, 1.64], [5.26, 11.12, 1.53], [10.74, 1.87, 1.39], [9.22, 4.05, 1.47], [7.77, 6.46, 1.53], [6.52, 8.82, 1.66], [5.81, 6.26, 12.49], [5.48, 9.47, 12.42], [3.26, 6.88, 12.56], [4.82, 7.79, 12.49], [11.49, 1.05, 12.43], [6.8, 1.3, 12.52], [1.84, 9.49, 12.02], [-1.47, 10.37, 12.47], [5.17, 1.8, 12.42], [-4.24, 11.49, 12.46], [4.3, 0.18, 12.5], [4.26, 5.37, 12.66], [0.16, 5.38, 12.51], [1.66, 1.18, 12.49], [-1.22, 2.52, 12.47], [-1.56, 5.48, 12.5], [9.37, 3.73, 12.46], [-2.41, 3.84, 12.5], [-2.34, 8.87, 12.51], [7.17, 9.06, 12.43], [8.98, 5.39, 12.53], [7.96, 1.36, 13.78], [1.47, 10.15, 13.66], [10.86, 0.14, 13.74], [9.06, -0.03, 13.66], [2.25, 6.7, 13.93], [6.65, 6.26, 13.97], [4.82, 10.31, 13.82], [1.16, 5.3, 13.87], [1.44, 2.25, 13.81], [3.91, 4.15, 13.9], [2.2, 3.86, 13.76], [-4.56, 10.63, 13.93], [-0.3, 10.32, 13.78], [4.71, 2.61, 13.89], [-5.52, 9.18, 13.87], [8.4, 6.2, 13.91], [-2.78, 7.97, 13.88], [-4.5, 7.78, 13.92], [8.95, 2.83, 13.88], [-0.27, 2.55, 13.92], [-2.06, 6.37, 13.91], [5.56, 6.38, 15.34], [5.26, 9.44, 15.28], [2.73, 7.66, 15.28], [4.51, 7.82, 15.25], [11.31, 1.0, 15.24], [6.99, 1.41, 15.27], [1.98, 9.27, 15.15], [-1.25, 10.32, 15.27], [5.23, 1.63, 15.27], [-4.07, 11.57, 15.29], [4.5, 0.0, 15.23], [4.48, 4.97, 15.34], [0.19, 5.34, 15.33], [1.98, 1.41, 15.27], [-1.27, 2.46, 15.31], [-1.58, 5.5, 15.34], [9.52, 3.69, 15.31], [-2.31, 3.88, 15.3], [-2.25, 8.86, 15.3], [7.01, 9.23, 15.3], [8.84, 5.31, 15.35], [7.99, 1.41, 16.7], [1.52, 10.13, 16.64], [10.81, 0.16, 16.68], [9.04, -0.02, 16.67], [2.22, 6.82, 16.74], [6.55, 6.38, 16.77], [4.75, 10.31, 16.71], [1.2, 5.36, 16.74], [1.51, 2.29, 16.7], [4.0, 4.1, 16.76], [2.24, 3.92, 16.73], [-4.57, 10.72, 16.73], [-0.24, 10.31, 16.69], [4.75, 2.49, 16.72], [-5.6, 9.26, 16.74], [8.33, 6.2, 16.75], [-2.78, 8.01, 16.73], [-4.55, 7.83, 16.76], [9.03, 2.85, 16.76], [-0.26, 2.45, 16.74], [-2.06, 6.39, 16.76], [5.56, 6.41, 18.21], [5.22, 9.47, 18.18], [2.74, 7.66, 18.18], [4.51, 7.84, 18.2], [11.32, 1.02, 18.13], [7.01, 1.44, 18.14], [2.01, 9.28, 18.11], [-1.23, 10.33, 18.13], [5.24, 1.61, 18.15], [-4.05, 11.58, 18.15], [4.51, -0.01, 18.12], [4.52, 4.97, 18.19], [0.2, 5.38, 18.18], [2.0, 1.43, 18.14], [-1.25, 2.47, 18.19], [-1.56, 5.53, 18.2], [9.54, 3.72, 18.19], [-2.29, 3.91, 18.22], [-2.26, 8.88, 18.15], [6.99, 9.3, 18.18], [8.8, 5.34, 18.19], [8.01, 1.44, 19.57], [1.52, 10.14, 19.57], [10.82, 0.19, 19.58], [9.05, -0.01, 19.61], [2.25, 6.8, 19.61], [6.56, 6.42, 19.64], [4.72, 10.34, 19.61], [1.2, 5.37, 19.6], [1.52, 2.31, 19.58], [4.03, 4.11, 19.63], [2.25, 3.94, 19.65], [-4.56, 10.73, 19.59], [-0.24, 10.33, 19.56], [4.75, 2.49, 19.58], [-5.61, 9.3, 19.61], [8.32, 6.22, 19.61], [-2.79, 8.02, 19.58], [-4.56, 7.85, 19.65], [9.04, 2.88, 19.64], [-0.26, 2.47, 19.63], [-2.05, 6.41, 19.64], [-4.33, 10.39, 3.75], [1.08, 1.0, 3.78], [-0.26, 3.36, 3.79], [-1.61, 5.71, 3.79], [-2.97, 8.04, 3.82], [-1.62, 10.47, 3.74], [3.86, 0.97, 3.75], [2.43, 3.35, 3.83], [1.07, 5.7, 3.64], [-0.25, 8.06, 3.78], [1.11, 10.45, 3.74], [6.5, 0.97, 3.74], [5.14, 3.34, 3.74], [3.77, 5.72, 3.78], [2.44, 8.08, 3.78], [3.84, 10.46, 3.76], [9.27, 1.05, 3.79], [7.9, 3.38, 3.78], [6.52, 5.69, 3.79], [5.17, 8.07, 3.82], [6.56, 10.43, 3.79], [11.98, 1.04, 3.63], [10.62, 3.38, 3.81], [9.28, 5.7, 3.65], [7.9, 8.03, 3.77], [-2.99, 9.64, 5.97], [2.44, 0.22, 5.98], [1.09, 2.57, 6.0], [-0.24, 4.94, 5.97], [-1.61, 7.28, 5.97], [-0.26, 9.64, 5.97], [5.18, 0.23, 6.0], [3.82, 2.56, 5.98], [2.46, 4.94, 5.98], [1.13, 7.29, 5.99], [2.46, 9.65, 5.98], [7.91, 0.24, 5.94], [6.55, 2.57, 5.97], [5.15, 4.9, 5.97], [3.81, 7.29, 6.01], [5.18, 9.64, 5.99], [10.61, 0.24, 5.93], [9.26, 2.61, 5.99], [7.88, 4.95, 5.99], [6.52, 7.28, 6.02], [-5.7, 9.63, 6.0], [-0.26, 0.23, 5.96], [-1.62, 2.58, 5.97], [-3.0, 4.96, 5.98], [-4.37, 7.28, 5.96], [-1.62, 8.84, 8.13], [-2.96, 11.2, 8.14], [2.47, 1.76, 8.23], [1.1, 4.17, 8.2], [-0.24, 6.51, 8.15], [1.12, 8.88, 8.17], [-0.18, 11.27, 8.15], [5.2, 1.79, 8.18], [3.8, 4.14, 8.19], [2.43, 6.52, 8.35], [3.82, 8.9, 8.25], [2.49, 11.21, 8.18], [7.93, 1.81, 8.19], [6.54, 4.14, 8.17], [5.15, 6.45, 8.19], [6.48, 8.92, 8.3], [5.18, 11.37, 8.05], [10.65, 1.85, 8.22], [9.25, 4.21, 8.22], [7.88, 6.58, 8.28], [-4.37, 8.86, 8.26], [-5.71, 11.23, 8.22], [-0.25, 1.79, 8.26], [-1.61, 4.19, 8.15], [-3.06, 6.56, 8.21], [-0.29, 8.04, 10.3], [-1.45, 10.42, 10.2], [3.93, 0.92, 10.42], [2.43, 3.31, 10.34], [0.96, 5.63, 10.56], [2.3, 7.97, 10.73], [1.21, 10.4, 10.41], [6.74, 0.98, 10.46], [5.23, 3.29, 10.42], [3.77, 5.5, 10.5], [5.02, 7.84, 10.37], [5.19, 10.28, 10.26], [9.31, 1.04, 10.3], [7.94, 3.37, 10.41], [6.52, 5.66, 10.38], [7.82, 8.25, 10.59], [10.67, 3.48, 10.4], [9.18, 5.88, 10.53], [-2.95, 8.21, 10.6], [-4.3, 10.47, 10.31], [1.18, 1.05, 10.49], [-0.24, 3.27, 10.42], [-1.68, 5.85, 10.26], [11.88, 0.96, 10.41]]}, "notes_on_the_results": {"doubts": ["For Ru in place of Ir, with one Ir vacancy, in the perfect crystal: the final single point at its highest point in any direction is magnetic, which lowers it by 0.11 eV in r²SCAN, and it wasn't relaxed in that state."]}, "run_times": ["search for forms and paths on the learned potential PET-MAD, 27 runs (107 to 294 atoms): 2 to 4,686 s each on 8 vCPUs (AMD EPYC, AMD EPYC 9755, Intel Xeon).", "search for forms and paths on the learned potential PET-MAD, 2 runs (292 to 294 atoms): 22,998 to 34,820 s each on 16 vCPUs (AMD EPYC).", "force constants on the learned potential PET-MAD, from which DFT's optimiser starts, 28 runs (292 to 294 atoms): 87 to 1,201 s each on 8 vCPUs (AMD EPYC, AMD EPYC 9755, Intel Xeon).", "r²SCAN relaxations of forms, paths and saddles in the DFT code, 36 runs (292 to 294 atoms): 14 to 343 s each on one H100.", "r²SCAN single point, with a search for lower electronic states, in the DFT code, 26 runs (107 to 294 atoms): 45 to 165 s each on one H100.", "PBEsol stresses of the perfect crystal, for its lattice, in the DFT code (1 atoms): 5 s on 16 vCPUs (AMD EPYC).", "PBEsol single point, with a search for lower electronic states, in the DFT code, 13 runs (107 to 294 atoms): 22 to 60 s each on one H100.", "RPBE stresses of the perfect crystal, for its lattice, in the DFT code (1 atoms): 5 s on 16 vCPUs (AMD EPYC).", "RPBE single point, with a search for lower electronic states, in the DFT code, 13 runs (107 to 294 atoms): 25 to 75 s each on one H100.", "r²SCAN single point, with a search for lower electronic states, in the DFT code, 2 runs (108 to 293 atoms): 49 to 99 s each on one H200.", "PBEsol single point, with a search for lower electronic states, in the DFT code, 2 runs (108 to 293 atoms): 20 to 51 s each on one H200.", "RPBE single point, with a search for lower electronic states, in the DFT code, 2 runs (108 to 293 atoms): 27 to 45 s each on one H200.", "r²SCAN relaxations of forms, paths and saddles in the DFT code, 7 runs (107 to 108 atoms): 342 to 1,075 s each on 8 vCPUs (AMD EPYC 9755, Intel Xeon).", "r²SCAN single point, with a search for lower electronic states, in the DFT code (108 atoms): 365 s on 16 vCPUs (AMD EPYC)."]}